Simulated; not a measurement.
{"formula": "LiY4BiS8", "space_group": "R3m", "property": "band gap", "method": {"name": "HSE06, without phonons or spin–orbit coupling, but for the values that name the coupling", "program": "dft", "known_error": "In our tests on 150 semiconductors to which it gave 1 to 4 eV, HSE06 missed the measured gap by 0.3 eV on average, and was up to about 1 eV too narrow in ionic ones."}, "notes": ["The change that spin–orbit coupling makes to the gap is from HSE06 made self-consistent with it.", "In our tests on 16 gaps under 4 eV, HSE06 with the coupling was 0.2 eV narrower than measured on average, and it can be 1 eV narrower in an ionic crystal.", "Coordinates of k are in the reciprocal axes of the conventional cell."], "values": {"band_gap_eV": 2.79, "gap_type": "indirect", "valence_top_at": "zone-boundary point k = (0, 0, 1.5)", "conduction_bottom_at": "Γ", "least_direct_gap_eV": 3.0, "least_direct_gap_at": "zone-boundary point k = (0, 0, 1.5)", "band_gap_with_spin_orbit_eV": 2.66, "gap_type_with_spin_orbit": "indirect, but nearly direct", "least_direct_gap_with_spin_orbit_eV": 2.67}, "structure": {"cell": {"a": 7.974, "c": 19.75}, "sites": [["Li", "3a", 0, 0, 0], ["Y", "3a", 0, 0, 0.2555], ["Y", "9b", 0.1713, 0.8287, 0.4623], ["Bi", "3a", 0, 0, 0.6382], ["S", "3a", 0, 0, 0.3885], ["S", "3a", 0, 0, 0.8722], ["S", "9b", 0.1607, 0.8393, 0.7166], ["S", "9b", 0.1749, 0.8251, 0.2073]], "relaxed_in": "r²SCAN+rVV10", "starting_structure": "a calculated one from the Alexandria database"}, "ground_state": {"method": "r²SCAN+rVV10", "program": "dft", "energy_above_hull_meV_per_atom": 69, "band_gap_eV": 2.32, "band_gap_with_spin_orbit_eV": 2.23, "magnetic_order": "none"}, "run_times": {"this_property": ["HSE06 single point with band energies, 2 runs (14 atoms): 14 s (16 k-points, bands at 1 k-point) and 35 s (3×3×3 k-mesh, bands at 3 k-points) on 16 vCPUs (Intel Xeon).", "HSE06+SOC single point with band energies (14 atoms, 16 k-points, bands at 1 k-point): 96 s on 16 vCPUs (Intel Xeon).", "Together these used 39 vCPU-minutes."]}}